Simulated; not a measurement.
{"formula": "BaZn2Si2O7", "space_group": "Cmcm", "property": "Seebeck coefficient against doping and temperature", "of": {"carriers": "holes"}, "method": {"name": "Boltzmann equation at a constant relaxation time, on r²SCAN's bands with spin–orbit coupling", "program": "The DFT code and BoltzTraP2 26.3.1"}, "notes": ["BoltzTraP2 interpolated the bands from 130 k-points that symmetry leaves distinct, and misses further points near the edges by about 1 meV.", "Each mass is that of one parabolic band with as many holes and the same conductivity or Seebeck coefficient.", "The values without an axis are for grains of all orientations side by side.", "While one sign of carrier conducts, the coefficient depends on how the relaxation time changes with energy, and not on its length. The second set of values has scattering in proportion to the density of states, which in doped crystals missed measurements by more, nearly always falling short, and sometimes had the wrong sign.", "The highest power factor is sought among the dopings of 10¹⁷ to 10²¹ per cm³ that give the coefficient the carriers' own sign, and leave the Fermi level within 0.5 eV of the gap.", "Doping only moves the Fermi level in the static crystal's bands, which is crude at 10²¹ per cm³. Phonon drag and polarons are left out, and whether the crystal can be so doped or so heated isn't calculated.", "The remaining notes are on the crystal's structure and ground state.", "The gap in r²SCAN is typically 20 to 30% too narrow, by our tests."], "caution": "Some of these results are doubtful; see the notes after them.", "structure": {"cell": {"a": 12.96, "b": 7.838, "c": 6.625}, "sites": [["Ba", "4c", 0, 0.2335, 0.25], ["Zn", "8e", 0.2747, 0, 0], ["Si", "8g", 0.1187, 0.7962, 0.25], ["O", "4c", 0, 0.881, 0.25], ["O", "8g", 0.1929, 0.9663, 0.25], ["O", "16h", 0.1317, 0.3104, 0.5445]], "relaxed_in": "r²SCAN", "starting_structure": "a calculated one from the Materials Project"}, "values": {"net_doping_per_cm3": [1e+18, 1e+19, 1e+20, 1e+21], "seebeck_coefficient_microvolt_per_K": {"300 K": [643, 445, 250, 80], "600 K": [720, 522, 325, 137], "900 K": [763, 565, 367, 173]}, "seebeck_coefficient_with_scattering_by_density_of_states_microvolt_per_K": {"300 K": [588, 390, 198, 42], "600 K": [671, 473, 276, 93], "900 K": [718, 520, 322, 130]}, "seebeck_coefficient_by_axis_microvolt_per_K": {"a": {"300 K": [643, 445, 248, 52], "600 K": [693, 494, 296, 93], "900 K": [735, 537, 338, 145]}, "b": {"300 K": [629, 431, 236, 63], "600 K": [727, 529, 333, 164], "900 K": [792, 594, 397, 213]}, "c": {"300 K": [647, 449, 255, 90], "600 K": [725, 526, 329, 138], "900 K": [761, 562, 364, 167]}}, "conductivity_over_relaxation_time_1e18_per_ohm_m_s": {"300 K": [0.0093, 0.093, 0.91, 7.3], "600 K": [0.007, 0.07, 0.69, 5.8], "900 K": [0.0053, 0.053, 0.52, 4.6]}, "conductivity_over_relaxation_time_by_axis_1e18_per_ohm_m_s": {"a": {"300 K": [0.0045, 0.045, 0.45, 3.4], "600 K": [0.003, 0.03, 0.3, 2.2], "900 K": [0.002, 0.02, 0.2, 1.5]}, "b": {"300 K": [0.0048, 0.048, 0.46, 3.1], "600 K": [0.0034, 0.034, 0.33, 2.8], "900 K": [0.0028, 0.028, 0.28, 2.6]}, "c": {"300 K": [0.018, 0.18, 1.8, 15], "600 K": [0.015, 0.15, 1.4, 12], "900 K": [0.011, 0.11, 1.1, 9.6]}}, "fermi_level_below_the_valence_band_top_eV": {"300 K": [-0.13, -0.07, -0.01, 0.09], "600 K": [-0.32, -0.2, -0.08, 0.06], "900 K": [-0.54, -0.36, -0.18, 0.02]}, "conductivity_mass_in_electron_masses": {"300 K": [3.0, 3.0, 3.1, 3.9], "600 K": [4.0, 4.0, 4.1, 4.9], "900 K": [5.3, 5.3, 5.4, 6.2]}, "seebeck_mass_in_electron_masses": {"300 K": [3.2, 3.2, 3.2, 2.8], "600 K": [2.9, 2.9, 2.9, 2.7], "900 K": [2.7, 2.7, 2.7, 2.5]}, "highest_power_factor_over_relaxation_time_1e10_W_per_m_K2_s": {"300 K": 7.0, "600 K": 12, "900 K": 14}, "doping_at_that_power_factor_per_cm3": {"300 K": 3e+20, "600 K": 6e+20, "900 K": 9e+20}, "seebeck_coefficient_at_that_power_factor_microvolt_per_K": {"300 K": 163, "600 K": 178, "900 K": 186}, "gap_of_these_bands_eV": 4.02}, "ground_state": {"method": "r²SCAN", "program": "dft", "energy_above_hull_meV_per_atom": 0, "magnetic_order": "none"}, "notes_on_the_results": {"notes": ["The bands have a gap of 4.02 eV, against a gap of 4.02 eV without spin–orbit coupling.", "Within 0.3 eV of their top, the valence bands have maxima at the zone-boundary point k = (1, 0, 0) (one valley), at the zone-boundary point k = (0.5, 0.5, 0) (one valley, 0.19 eV lower) and at the zone-boundary point k = (0, 0, 0.5) (one valley, 0.29 eV lower). Here k is in the reciprocal axes of the conventional cell. Valleys with a barrier of under 15 meV between them count as one.", "The remaining notes are on the crystal's structure and ground state.", "The crystal's relaxation began in space group Cmc2_1 with 24 atoms in the primitive cell, and ended within 0.03 Å of the higher symmetry of space group Cmcm."], "on_the_method": {"known_error": "In our only tests with gaps over 1 eV in r²SCAN, on three oxides and TiCoSb, whose gaps reach 2.2 eV, it fell short of all 14 measured coefficients, typically by a third."}}, "run_times": {"this_property": ["r²SCAN+SOC single point with band energies, 3 runs (24 atoms, 36 k-points): from 54 s (bands at 30 k-points) to 87 s (bands at 109 k-points) on 16 vCPUs (AMD EPYC), summing to 3.3 min.", "BoltzTraP2, band interpolation and Boltzmann transport (24 atoms, 15 bands, 130 irreducible k-points): 4 s on 4 vCPUs (AMD EPYC).", "BoltzTraP2, band interpolation and search for valleys (24 atoms, 15 bands, 130 irreducible k-points): 2 s on 4 vCPUs (AMD EPYC).", "Together these used 53 vCPU-minutes."]}}